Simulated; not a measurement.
{"formula": "ZnWO3F2", "space_group": "Cmcm", "property": "point defect", "of": {"defect": "W on Zn's site"}, "method": {"name": "HSE06 supercell at one k-point, with the atoms held where r²SCAN left them after a search in PBEsol, and corrected for its size", "program": "VASP 6.6.1, with our DFT code for the band gap and the permittivities, and pydefect 0.10.1 for the correction"}, "notes": ["Charges from +4 to 0 were calculated, in a supercell of 70 atoms whose images lie 9.6 Å apart. There, at one mean-value k-point, away from Γ, VASP relaxed 25 defect structures with PBEsol, and then, with r²SCAN, the best at each charge that the defect held. A relaxation stops, often at its first step in the second functional, once it is predicted to gain under 4 meV more in the first or 8 meV in the second, and that gain is counted. One that runs out of steps may have up to 50 meV left. The size correction (after Kumagai and Oba) uses a static permittivity of 9 to 62 by axis.", "Each charge's spin was chosen at a k-point that splits degenerate levels, and in PBEsol unless another came close there, so a higher one may be the true one. Only the nearest neighbours are listed, so longer bonds may be left out.", "The remaining notes are on the crystal's structure and ground state.", "In a wide-gap oxide of Ti, V, Nb, Ta, Mo or W, the gap in r²SCAN is typically 0 to 15% below the measured edge of absorption, by our tests."], "caution": "Some of these results are doubtful; see the notes after them.", "values": {"host_band_gap_eV": 5.04, "stable_charges": [4, 3, 2, 1, 0], "further_charges_may_be_stable": true, "transition_levels": [{"charges": "+4/+3", "above_valence_band_eV": 2.7, "below_conduction_band_eV": 2.34}, {"charges": "+3/+2", "above_valence_band_eV": 3.45, "below_conduction_band_eV": 1.59}, {"charges": "+2/+1", "above_valence_band_eV": 3.68, "below_conduction_band_eV": 1.36}, {"charges": "+1/0", "above_valence_band_eV": null, "below_conduction_band_eV": null}]}, "structure": {"cell": {"a": 3.655, "b": 10.042, "c": 9.627}, "sites": [["Zn", "4a", 0, 0, 0], ["W", "4c", 0, 0.2686, 0.25], ["O", "4c", 0, 0.8136, 0.25], ["O", "8f", 0, 0.157, 0.11], ["F", "8f", 0, 0.4296, 0.1095]], "relaxed_in": "r²SCAN", "starting_structure": "a calculated one from the Open Quantum Materials Database"}, "ground_state": {"method": "r²SCAN", "program": "our DFT code", "energy_above_hull_meV_per_atom": 14, "magnetic_order": "none"}, "notes_on_the_results": {"notes": ["VASP then ran HSE06 on five of the defect's structures and on the perfect cell, with the atoms held. Those are the states that were stable in r²SCAN or might become so, with any other spin that lay lowest in PBEsol but that neither of the two could hold, and the hybrid hasn't tested any other charge. The valence-band top is the perfect cell's highest level, moved by r²SCAN's step from its k-point to the true top, and the gap of 5.0 eV is HSE06's by our DFT code. These values leave out spin–orbit coupling, which narrows the ground state's gap by 0.03 eV.", "A carrier is widely spread in the hybrid. In so small a cell its exchange with itself and the size correction then make its level too deep, so that isn't settled.", "As the Fermi level rises through the gap, the defect's charge goes from +4 to +3, then +2, then +1, then 0. (+4/+3) lies 2.70 eV above the valence-band top and 2.34 eV below the conduction-band bottom. (+3/+2) lies 3.45 eV above the valence-band top and 1.59 eV below the conduction-band bottom. (+2/+1) lies 3.68 eV above the valence-band top and 1.36 eV below the conduction-band bottom. (+1/0) isn't settled, and came out 4.67 eV above the valence-band top and 0.37 eV below the conduction-band bottom. No negative state was found to be stable in the gap.", "Counting from the valence-band top, the study from r²SCAN's energies, in the same gap, has (+4/+3) at 2.93 eV; (+3/+2) at 3.49 eV; (+2/+1) at 3.70 eV; (+1/0) not settled.", "At a charge of +4, it has 3 O at 1.82 to 2.08 Å and 4 F at 1.95 to 2.00 Å, where Zn had 2 O at 1.90 Å and 4 F at 2.22 Å, and lies 0.4 Å off the site. At a charge of +3, with one unpaired electron and 85% of the atoms' spin on one W, it has 2 O at 1.84 Å and 4 F at 1.99 Å, where Zn had 2 O at 1.90 Å and 4 F at 2.22 Å. At a charge of +2, with two unpaired electrons and 66% of the atoms' spin on one W, it has 2 O at 1.88 Å and 4 F at 2.01 Å, where Zn had 2 O at 1.90 Å and 4 F at 2.22 Å. At a charge of +1, with three unpaired electrons and 67% of the atoms' spin on one W, it has 2 O at 1.94 Å and 4 F at 2.04 Å, where Zn had 2 O at 1.90 Å and 4 F at 2.22 Å. At a charge of 0, with two unpaired electrons and 53% of the atoms' spin on one W, it has 2 O at 1.92 Å and 4 F at 2.05 Å, where Zn had 2 O at 1.90 Å and 4 F at 2.22 Å.", "At a charge of 0, HSE06 leaves a force of 1.6 eV/Å, net of any in the perfect cell, on an atom, so that state might gain up to some tenths of an eV by relaxing. At a charge of 0 a carrier has a wide orbital, which in so small a cell gains up to 0.15 eV too much by exchange with itself, so it may be bound that much less.", "At a charge of 0 at least one starting structure didn't settle, or rearranged the whole cell, and is left out. Where W has a partly filled d or f shell, its levels are less sure, since its structures and spins come from semilocal functionals, and a hybrid too can misplace such a shell. No run was made at a negative charge, since the search stops where PBEsol shows no level of the defect's own for more electrons, so such a state isn't ruled out.", "The charge +2 is stable by only 0.11 eV, which is within this method's error, so it may not be stable at all. In such a compound of W, HSE06's gap may be too wide as well as too narrow, and the levels' depths err with it.", "The remaining notes are on the crystal's structure and ground state.", "The crystal's relaxation began in space group P2_1/m with 14 atoms in the primitive cell, and ended within 0.03 Å of the higher symmetry of space group Cmcm."], "on_the_method": {"known_error": "This sort of defect wasn't checked systematically, but donors' levels deeper than 0.1 eV were 0.3 eV from measured ones on average, and anion vacancies' 0.5 eV."}}, "run_times": {"this_property": ["Our DFT code, r²SCAN single point, 2 runs (14 atoms): 8 s (60 k-points) and 16 s (234 k-points) on 4 vCPUs (AMD EPYC).", "Our DFT code, HSE06 single point with band energies (14 atoms, 30 k-points, bands at 7 k-points): 61 s on 16 vCPUs (AMD EPYC).", "Our DFT code, r²SCAN single point with band energies (14 atoms, 108 k-points, bands at 4 k-points): 12 s on 4 vCPUs (AMD EPYC).", "Our DFT code, r²SCAN DFPT Γ-point phonons, permittivity and Born charges with their ground state (14 atoms, 60 k-points, further k-points of its own for the field's response): 36 s on 16 vCPUs (AMD EPYC).", "pydefect, finite-size charge corrections, 26 runs: 2 to 3 s each on 4 vCPUs, summing to 70 s.", "Its runs, timed or not, include those on the perfect crystal, and the semilocal search for the defect's structures."]}}